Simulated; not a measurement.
{"formula": "Ba2Nb2O7", "space_group": "Cmc2_1", "property": "point defect", "of": {"defect": "Cl on O's site", "site_is_one_of": [["O", "4a", 0, 0.0531, 0.5242], ["O", "4a", 0, 0.1527, 0.9833], ["O", "4a", 0, 0.2873, 0.6632], ["O", "4a", 0, 0.2968, 0.2116], ["O", "4a", 0, 0.3906, 0.7828], ["O", "4a", 0, 0.403, 0.2788], ["O", "4a", 0, 0.4941, 0.7899]]}, "method": {"name": "DD-RSH-CAM supercell at one k-point, with the atoms held where r²SCAN left them after a search in PBEsol, and corrected for its size", "program": "VASP 6.6.1, with our DFT code for the band gap and the permittivities, and pydefect 0.10.1 for the correction", "known_error": "Seventeen donors' levels were 0.19 eV from measured ones on average, but the six deeper than 0.1 eV were 0.4 off and the worst 1.7."}, "notes": ["VASP then ran DD-RSH-CAM on three of the defect's structures and on the perfect cell, with the atoms held. Those are the states that were stable in r²SCAN or might become so, and the hybrid hasn't tested any other charge. The valence-band top is the perfect cell's highest level, moved by r²SCAN's step from its k-point to the true top, and the gap of 5.4 eV is DD-RSH-CAM's by our DFT code. DD-RSH-CAM's share of exact exchange falls from 100% at short range to 23% at long range, which is the inverse of the crystal's electronic permittivity, and is half way between at 0.3 Å. Where a band edge is made of d levels whose shell isn't full, DD-RSH-CAM's gap can be far too wide: by 1 to 3 eV in the monoxides from MnO to NiO (Liu et al., 2020, J. Phys.: Condens. Matter 32, 015502). In our tests it is 0.7 eV too wide in TiO₂, whose shell is empty, and in LiCoO₂, whose cobalt has no moment, it is 6.5 eV where HSE06 gives 4.2.", "Only the nearest neighbours are listed, so longer bonds may be left out.", "The remaining notes are on the crystal's structure and ground state.", "In a wide-gap oxide of Ti, V, Nb, Ta, Mo or W, the gap in r²SCAN is typically 0 to 15% below the measured edge of absorption, by our tests."], "caution": "Some of these results are doubtful; see the notes after them.", "structure": {"cell": {"a": 4.018, "b": 27.277, "c": 6.019}, "sites": [["Ba", "4a", 0, 0.0514, 0], ["Ba", "4a", 0, 0.2008, 0.4276], ["Nb", "4a", 0, 0.3364, 0.451], ["Nb", "4a", 0, 0.4389, 0.9934], ["O", "4a", 0, 0.0531, 0.5242], ["O", "4a", 0, 0.1527, 0.9833], ["O", "4a", 0, 0.2873, 0.6632], ["O", "4a", 0, 0.2968, 0.2116], ["O", "4a", 0, 0.3906, 0.7828], ["O", "4a", 0, 0.403, 0.2788], ["O", "4a", 0, 0.4941, 0.7899]], "relaxed_in": "r²SCAN", "starting_structure": "a guess, made by putting other elements into another crystal's structure, and relaxing or resizing it with learned potentials"}, "values": {"host_band_gap_eV": 5.45, "stable_charges": null, "transition_levels": [{"charges": "+1/0", "above_valence_band_eV": null, "below_conduction_band_eV": null}]}, "ground_state": {"method": "r²SCAN", "program": "our DFT code", "energy_above_hull_meV_per_atom": 10, "magnetic_order": "none"}, "notes_on_the_results": {"notes": ["Charges from +1 to −1 were calculated, in a supercell of 88 atoms whose images lie 10.0 Å apart. There, at one mean-value k-point, away from Γ, VASP relaxed twelve defect structures with PBEsol, and then, with r²SCAN, the best at each charge that the defect held. A relaxation stops, often at its first step in the second functional, once it is predicted to gain under 4 meV more in the first or 8 meV in the second, and that gain is counted. One that runs out of steps may have up to 50 meV left. The size correction (after Kumagai and Oba) uses a static permittivity of 25 to 195 by axis. Of the seven sites that O has, only three were calculated.", "The study in r²SCAN has these doubts. An electron traps itself beside it by 0.35 eV, and in the perfect crystal by 0.32 eV, so the defect hardly binds it, and the energy and levels at a charge of 0 aren't counted. The hybrid ran only on its structures, so a level beside a charge of 0 isn't settled here either.", "As the Fermi level rises through the gap, the defect's charge seems to go from +1 to 0. (+1/0) isn't settled, and came out 4.76 eV above the valence-band top and 0.69 eV below the conduction-band bottom. No negative state was found to be stable in the gap (but no starting structure put a second electron into the first one's distortion).", "Counting from the valence-band top, the study from r²SCAN's energies, in HSE06's gap of 4.3 eV, has (+1/0) at 3.91 eV. That puts (+1/0) 0.35 eV below HSE06's conduction-band bottom. That study's energy at a charge of 0 isn't plain r²SCAN's, whose self-interaction tends to spread a carrier. The trapped electron's energy is taken from its orbital, as calculated in the same structure without that carrier. Not all of that study's levels are settled.", "At a charge of +1, it has 2 Nb at 2.41 Å, 6 O at 2.77 to 2.94 Å and 3 Ba at 2.94 to 3.25 Å, where O had 2 Nb at 2.04 Å, 2 Ba at 2.77 to 2.98 Å and 6 O at 2.80 to 2.93 Å, and lies 0.4 Å off the site. At a charge of 0, with one unpaired electron and 67% of the atoms' spin on one Nb, it has 2 Nb at 2.40 Å, 4 O at 2.80 to 2.88 Å and 3 Ba at 2.96 to 3.20 Å, where O had 2 Nb at 2.04 Å, 2 Ba at 2.77 to 2.98 Å and 4 O at 2.81 Å, and lies 0.3 Å off the site.", "At a charge of 0, DD-RSH-CAM leaves a force of 0.9 eV/Å, net of any in the perfect cell, on an atom, so that state might gain up to some tenths of an eV by relaxing. With self-interaction taken out, the study in r²SCAN traps an electron 0.35 eV from the conduction-band bottom, at a charge of 0. Methods can differ by half an eV or more on such a carrier, even on one structure.", "It didn't settle on every site, so a lower one may have been missed. At a charge of −1 the extra electrons spread widely from each of the search's usual starting structures that settled in PBEsol, whose conduction band lies too low. A DX centre isn't ruled out."]}, "run_times": {"this_property": ["Our DFT code, r²SCAN DFPT permittivity and Born charges with their ground state (22 atoms, 40 k-points, further k-points of its own for the field's response): 29 s on 16 vCPUs (AMD EPYC).", "Our DFT code, RPA@r²SCAN dielectric matrix at one q-point with its ground state (22 atoms, 6 k-points, 1,376 empty bands, 150 eV screening cutoff): 2.4 min on 16 vCPUs (AMD EPYC).", "Our DFT code, DD-RSH-CAM single point (22 atoms, 36 k-points): 2.1 min on 16 vCPUs (AMD EPYC).", "Our DFT code, r²SCAN single point (22 atoms, 40 k-points): 19 s on 4 vCPUs (AMD EPYC).", "Our DFT code, HSE06 single point (22 atoms, 36 k-points): 82 s on 16 vCPUs (AMD EPYC).", "Our DFT code, r²SCAN single point with band energies (22 atoms, 100 k-points, bands at 4 k-points): 35 s on 4 vCPUs (AMD EPYC).", "Our DFT code, r²SCAN DFPT Γ-point phonons, permittivity and Born charges with their ground state (22 atoms, 40 k-points, further k-points of its own for the field's response): 1.8 min on 16 vCPUs (AMD EPYC).", "Our DFT code, r²SCAN DFPT Γ-point phonons with their ground state (22 atoms, 120 k-points): 3.3 min on 16 vCPUs (AMD EPYC).", "pydefect, finite-size charge corrections, 17 runs: 2 to 5 s each on 4 vCPUs, summing to 60 s.", "Its runs, timed or not, include those on the perfect crystal, and the semilocal search for the defect's structures."]}}